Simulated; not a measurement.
{"material": "ZrB₁₂ on GaAs(110)", "family": "metallic compounds on III–V and II–VI semiconductors", "design": {"semiconductor": "GaAs", "face": "(110)", "contact": "ZrB12"}, "name": "ZrB₁₂ on GaAs(110)", "semiconductor": "GaAs", "semiconductor_face": "(110)", "contact": "ZrB12", "contact_structure": "relaxed from COD 8100741", "contact_space_group": "Fm-3m", "spin": "none, so any magnetic order is left out", "terminating_element": null, "segregated_element": null, "method": "Periodic cells of alternating semiconductor and contact, each with two interfaces and its own orientation of the contact, which takes the strain. The learned potential PET-MAD chose each cell's endings and arrangement. Our DFT code then relaxed all but the semiconductor's middle in r²SCAN (PAW, 480 eV). A barrier joins r²SCAN's Fermi level to the bulk's HSE06 band edges through the electrostatic potential in that middle, with spin–orbit coupling in the valence edge. It and the interface energy are means of the cell's two interfaces. The interface energy is against the bulk semiconductor and the strained contact, whose strain energy is the learned potential's, at the chemical potentials given, which are in the middle of any range that is left free, and against the pure element for any added atoms. That with no reservoir has each cell at the potentials that favour it least, of those that the two crystals allow. A relaxation has settled once its forces are under 0.12 eV/Å and the next step promises under 0.03 eV, or once they are under 0.35 eV/Å and two steps have gained under 0.03 eV.", "check_against_measurements": {"summary": "This method failed its comparison with measurements on such contacts. Against 47 published barriers of cleanly laid contacts on III–V crystals, nearly all pure metals and two on an antimony-covered face, it was 0.30 eV off (root mean square), and 0.19 eV too low on average. The difference between two contacts on one crystal was 0.22 eV off, which is worse than the 0.17 eV of predicting none, though the difference between two semiconductors under one metal did beat that. These compounds, the ordered alloys and interface energies are unchecked. So these values are this method's, and aren't known to be a real contact's.", "properties": {}}, "notes": ["with one cell, the barrier is that of the arrangement found, and another search could give a different one", "arsenic's chemical potential is against its layers as r²SCAN relaxed them, which lie much further apart than in grey arsenic", "every interface is clean and at 0 K; the search lets the outer 3 to 4 Å of each crystal mix, which for a reactive metal can take up most or all of the contact, as that may be only 11 Å thick", "the search is short and can miss the lowest arrangement, and the barriers have no image lowering or band bending", "the k-mesh is shifted to leave out the zone's centre, so states at a band's very edge aren't sampled; a negative barrier means that the Fermi level lies in the band, and its size is rough", "VASP supplied the band edges' small steps from the k-mesh to the true extrema, and the spin–orbit shift"], "caution": "Some of these results are doubtful; see the notes after them.", "electron_barrier_eV": 0.4, "hole_barrier_eV": 0.83, "hse06_band_gap_eV": 1.23, "interface_energy_J_per_m2": 1.58, "interface_energy_with_no_reservoir_J_per_m2": 2.0, "values_are": "means over the cells", "cells_without_a_result": 0, "barrier_standard_error_eV": 0.27, "barrier_standard_error_is": "from the difference between a cell's two interfaces", "chemical_potentials_against_the_elements_eV": {"Ga": -0.45, "As": -0.45, "Zr": -1.48, "B": -0.12}, "cells": [{"contact_face": "(110)", "contact_strains_percent": [-6.0, -6.0], "area_angstrom2": 68.2, "formula": "As42B103Ga42Zr11", "electron_barrier_eV": 0.4, "hole_barrier_eV": 0.83, "interface_energy_J_per_m2": 1.58, "rough_electron_barriers_at_the_semiconductors_upper_and_lower_faces_from_the_field_in_its_middle_eV": [0.13, 0.67], "k_mesh": [4, 4, 1], "largest_force_eV_per_angstrom": 0.159, "relaxation_settled": true, "thickest_mixed_layer_angstrom": 0.0, "contact_atoms": 114, "contact_atoms_over_3.6_angstrom_from_the_semiconductors": 73, "structure_from_the_learned_potential": {"lattice_angstrom": [[4.01, 5.671, 0.0], [-8.019, 5.671, 0.0], [3.448, 0.745, 40.621]], "species": ["Zr", "Zr", "B", "B", "B", "B", "B", "B", "B", "B", "B", "B", "B", "B", "B", "B", "B", "B", "B", "B", "B", "B", "B", "B", "B", "B", "Zr", "Zr", "Ga", "Ga", "As", "Ga", "As", "As", "As", "As", "Ga", "As", "Ga", "Ga", "Ga", "Ga", "Ga", "As", "As", "As", "Ga", "As", "Ga", "As", "Ga", "As", "Ga", "As", "Ga", "As", "Ga", "As", "Ga", "As", "Ga", "As", "Ga", "As", "Ga", "As", "Ga", "As", "Ga", "As", "Ga", "As", "Ga", "As", "Ga", "As", "Ga", "As", "Ga", "As", "Ga", "As", "Ga", "As", "Ga", "As", "Ga", "As", "As", "As", "As", "Ga", "Ga", "Ga", "Ga", "Ga", "As", "Ga", "As", "As", "Ga", "As", "As", "As", "Ga", "Ga", "As", "Ga", "Ga", "Ga", "As", "As", "Zr", "B", "B", "B", "B", "B", "B", "B", "B", "B", "B", "B", "Zr", "Zr", "B", "B", "B", "B", "B", "B", "B", "B", "B", "B", "B", "B", "B", "B", "B", "B", "B", "B", "B", "B", "B", "B", "B", "B", "Zr", "Zr", "B", "B", "B", "B", "B", "B", "B", "B", "B", "B", "B", "B", "B", "B", "B", "B", "B", "B", "B", "B", "B", "B", "B", "B", "Zr", "Zr", "B", "B", "B", "B", "B", "B", "B", "B", "B", "B", "B", "B", "B", "B", "B", "B", "B", "B", "B", "B"], "cartesian_positions_angstrom": [[-1.849, 7.144, -15.945], [1.673, 4.307, -15.872], [-2.804, 3.506, -16.146], [-5.561, 5.336, -15.805], [-1.551, 2.513, -15.892], [-6.944, 6.184, -15.882], [-4.029, 6.091, -15.465], [-4.285, 11.096, -15.054], [2.448, 6.575, -15.198], [-1.555, 9.439, -15.204], [-3.96, 7.86, -15.24], [-2.839, 4.872, -15.092], [-0.136, 5.774, -15.134], [-6.78, 7.685, -15.006], [-0.19, 2.979, -14.958], [-4.034, 3.075, -15.085], [-4.271, 9.405, -14.363], [-2.68, 8.588, -14.262], [-4.388, 4.718, -14.397], [-0.139, 1.327, -14.222], [-5.414, 8.166, -14.222], [-1.611, 5.476, -14.135], [1.162, 6.199, -14.138], [-0.165, 4.471, -14.037], [-0.116, 7.312, -14.181], [-1.704, 7.086, -13.56], [-6.505, 5.428, -13.497], [-2.132, 2.934, -13.556], [2.694, 6.073, -12.58], [-5.908, 8.378, -12.148], [-4.151, 4.431, -12.23], [-1.944, 8.438, -12.021], [0.015, 3.976, -12.032], [-4.05, 9.915, -11.542], [1.96, 7.149, -10.243], [-1.976, 7.078, -10.012], [0.039, 5.625, -10.148], [-6.031, 7.09, -10.008], [-4.015, 5.738, -10.063], [-4.069, 11.468, -9.695], [-1.999, 2.834, -8.082], [-1.97, 8.501, -8.01], [-6.028, 8.523, -8.006], [-0.004, 4.265, -8.073], [-3.994, 4.26, -8.082], [-4.001, 9.88, -7.899], [-4.01, 5.671, -6.015], [-2.005, 7.088, -6.015], [0.0, 0.0, -6.015], [-6.015, 7.088, -6.015], [0.0, 5.671, -6.015], [-2.005, 1.418, -6.015], [-2.005, 8.506, -4.01], [-4.01, 4.253, -4.01], [2.005, 2.835, -4.01], [-4.01, 9.924, -4.01], [-2.005, 2.835, -4.01], [0.0, 4.253, -4.01], [-4.01, 5.671, -2.005], [-2.005, 7.088, -2.005], [0.0, 0.0, -2.005], [-6.015, 7.088, -2.005], [0.0, 5.671, -2.005], [-2.005, 1.418, -2.005], [-2.005, 8.506, 0.0], [-4.01, 4.253, 0.0], [2.005, 2.835, 0.0], [-4.01, 9.924, 0.0], [-2.005, 2.835, 0.0], [0.0, 4.253, 0.0], [-4.01, 5.671, 2.005], [-2.005, 7.088, 2.005], [0.0, 0.0, 2.005], [-6.015, 7.088, 2.005], [0.0, 5.671, 2.005], [-2.005, 1.418, 2.005], [-2.005, 8.506, 4.01], [-4.01, 4.253, 4.01], [2.005, 2.835, 4.01], [-4.01, 9.924, 4.01], [-2.005, 2.835, 4.01], [0.0, 4.253, 4.01], [-4.01, 5.671, 6.015], [-2.005, 7.088, 6.015], [0.0, 0.0, 6.015], [-6.015, 7.088, 6.015], [0.0, 5.671, 6.015], [-2.005, 1.418, 6.015], [-0.013, 4.217, 8.01], [-3.994, 9.921, 8.023], [-4.019, 4.266, 8.049], [-2.031, 2.843, 7.974], [-2.001, 8.502, 8.017], [-5.999, 8.499, 8.026], [-3.952, 11.364, 9.989], [-0.085, 5.596, 10.006], [1.962, 6.959, 9.908], [-4.0, 5.708, 10.034], [-2.002, 7.106, 10.086], [-5.991, 7.139, 10.106], [-2.032, 2.664, 11.835], [-3.936, 10.012, 12.017], [-0.09, 4.162, 12.019], [-3.99, 4.249, 12.051], [-5.967, 8.618, 12.092], [-2.015, 8.541, 12.091], [1.837, 6.776, 13.898], [-0.159, 5.565, 14.057], [-4.224, 11.166, 14.108], [-4.178, 5.72, 14.136], [-1.937, 7.269, 14.194], [-5.724, 7.49, 14.262], [-2.271, 3.76, 14.411], [0.665, 1.483, 15.465], [-0.557, 2.668, 15.681], [-4.624, 8.338, 15.737], [-0.565, 4.439, 15.744], [-4.443, 9.952, 15.78], [-4.18, 4.382, 15.847], [-1.267, 8.519, 15.852], [-2.115, 1.836, 15.97], [-7.253, 5.468, 16.066], [-5.887, 4.459, 16.176], [-3.536, 2.791, 16.189], [-2.667, 6.392, 16.884], [1.369, 3.594, 16.889], [-7.322, 6.825, 17.314], [2.024, 6.187, 17.264], [-4.611, 10.709, 17.324], [-4.64, 7.854, 17.371], [-0.584, 7.963, 17.458], [-0.818, 2.116, 17.371], [-0.631, 4.971, 17.369], [-1.997, 8.907, 17.438], [-4.777, 4.959, 17.444], [-3.42, 3.931, 17.52], [-0.631, 6.494, 18.232], [-4.689, 6.36, 18.3], [-6.052, 7.342, 18.284], [0.781, 5.575, 18.242], [-2.057, 4.479, 18.286], [-3.267, 8.373, 18.331], [-4.63, 9.351, 18.35], [-0.7, 3.496, 18.346], [-0.656, 0.751, 18.332], [-4.767, 3.649, 18.55], [-3.294, 6.873, 19.16], [0.72, 4.069, 19.12], [2.022, 3.129, 19.205], [-1.984, 5.951, 19.184], [-2.555, 2.117, 19.293], [-6.787, 5.117, 19.213], [-4.594, 6.411, 20.162], [-0.592, 3.58, 20.108], [-3.289, 8.245, 20.166], [0.734, 5.473, 20.076], [-6.023, 7.34, 20.112], [-2.036, 4.462, 20.082], [-0.679, 0.786, 20.067], [-4.903, 3.76, 20.232], [-4.631, 9.303, 20.139], [-0.599, 6.506, 20.052], [1.959, 5.984, 21.044], [-2.03, 8.609, 21.23], [-0.67, 2.24, 21.041], [-4.537, 5.102, 21.239], [0.686, 1.217, 20.99], [-3.359, 3.915, 20.969], [3.362, 5.026, 21.012], [-0.509, 7.929, 20.929], [-4.662, 7.844, 21.116], [-0.638, 5.026, 21.019], [-7.352, 5.496, 22.0], [-3.433, 2.71, 22.228], [-2.114, 1.829, 21.867], [-6.064, 4.559, 21.691], [-2.562, 6.338, 21.508], [1.399, 3.574, 21.617], [-4.804, 10.636, 22.786], [-1.01, 7.797, 22.559], [-7.321, 7.062, 22.747], [-3.408, 4.376, 22.656], [1.943, 6.14, 22.872], [-2.031, 9.088, 22.97], [-0.542, 4.989, 22.745], [-4.507, 7.717, 22.847], [-0.785, 2.223, 22.858], [-5.005, 4.898, 22.986], [-2.073, 4.867, 23.577], [-6.038, 7.636, 23.63], [-1.062, 6.404, 23.493], [-4.848, 9.229, 23.677], [0.576, 5.847, 23.798], [-3.32, 8.46, 23.841], [-0.788, 3.652, 23.756], [-4.925, 6.333, 23.856], [-0.592, 0.741, 23.74], [-4.431, 3.363, 23.613]]}, "structure_relaxed_in_r2scan": {"lattice_angstrom": [[4.01, 5.671, 0.0], [-8.019, 5.671, 0.0], [3.563, 0.698, 40.674]], "species": ["Zr", "Zr", "B", "B", "B", "B", "B", "B", "B", "B", "B", "B", "B", "B", "B", "B", "B", "B", "B", "B", "B", "B", "B", "B", "B", "B", "Zr", "Zr", "Ga", "Ga", "As", "Ga", "As", "As", "As", "As", "Ga", "As", "Ga", "Ga", "Ga", "Ga", "Ga", "As", "As", "As", "Ga", "As", "Ga", "As", "Ga", "As", "Ga", "As", "Ga", "As", "Ga", "As", "Ga", "As", "Ga", "As", "Ga", "As", "Ga", "As", "Ga", "As", "Ga", "As", "Ga", "As", "Ga", "As", "Ga", "As", "Ga", "As", "Ga", "As", "Ga", "As", "Ga", "As", "Ga", "As", "Ga", "As", "As", "As", "As", "Ga", "Ga", "Ga", "Ga", "Ga", "As", "Ga", "As", "As", "Ga", "As", "As", "As", "Ga", "Ga", "As", "Ga", "Ga", "Ga", "As", "As", "Zr", "B", "B", "B", "B", "B", "B", "B", "B", "B", "B", "B", "Zr", "Zr", "B", "B", "B", "B", "B", "B", "B", "B", "B", "B", "B", "B", "B", "B", "B", "B", "B", "B", "B", "B", "B", "B", "B", "B", "Zr", "Zr", "B", "B", "B", "B", "B", "B", "B", "B", "B", "B", "B", "B", "B", "B", "B", "B", "B", "B", "B", "B", "B", "B", "B", "B", "Zr", "Zr", "B", "B", "B", "B", "B", "B", "B", "B", "B", "B", "B", "B", "B", "B", "B", "B", "B", "B", "B", "B"], "cartesian_positions_angstrom": [[-2.005, 7.233, -16.096], [1.613, 4.394, -15.877], [-2.883, 3.544, -16.019], [-5.639, 5.395, -15.829], [-1.626, 2.544, -16.01], [-7.011, 6.237, -15.848], [-4.209, 6.199, -15.33], [-4.363, 11.146, -15.061], [2.373, 6.684, -15.159], [-1.651, 9.523, -15.162], [-4.078, 7.951, -15.237], [-2.866, 5.086, -15.183], [-0.181, 5.774, -15.13], [-6.872, 7.741, -15.006], [-0.305, 2.997, -14.989], [-4.227, 3.005, -15.169], [-4.373, 9.473, -14.404], [-2.769, 8.656, -14.274], [-4.363, 4.686, -14.372], [-0.212, 1.373, -14.234], [-5.53, 8.228, -14.2], [-1.657, 5.63, -14.151], [1.103, 6.362, -14.162], [-0.354, 4.445, -14.05], [-0.321, 7.281, -14.228], [-1.91, 7.173, -13.567], [-6.487, 5.612, -13.566], [-2.33, 3.002, -13.642], [2.616, 6.265, -12.504], [-5.997, 8.478, -12.116], [-4.225, 4.485, -12.213], [-2.042, 8.55, -11.995], [-0.139, 3.96, -12.025], [-4.115, 9.996, -11.596], [1.976, 7.084, -10.106], [-1.962, 7.089, -10.035], [0.03, 5.591, -10.168], [-6.036, 7.124, -9.999], [-4.017, 5.784, -10.065], [-4.044, 11.44, -9.669], [-2.011, 2.834, -8.062], [-1.954, 8.496, -8.02], [-6.043, 8.539, -8.005], [-0.026, 4.275, -8.054], [-3.994, 4.281, -8.078], [-3.984, 9.855, -7.88], [-4.01, 5.671, -6.015], [-2.005, 7.088, -6.015], [0.0, 0.0, -6.015], [-6.015, 7.088, -6.015], [0.0, 5.671, -6.015], [-2.005, 1.418, -6.015], [-2.005, 8.506, -4.01], [-4.01, 4.253, -4.01], [2.005, 2.835, -4.01], [-4.01, 9.924, -4.01], [-2.005, 2.835, -4.01], [0.0, 4.253, -4.01], [-4.01, 5.671, -2.005], [-2.005, 7.088, -2.005], [0.0, 0.0, -2.005], [-6.015, 7.088, -2.005], [0.0, 5.671, -2.005], [-2.005, 1.418, -2.005], [-2.005, 8.506, 0.0], [-4.01, 4.253, 0.0], [2.005, 2.835, 0.0], [-4.01, 9.924, 0.0], [-2.005, 2.835, 0.0], [0.0, 4.253, 0.0], [-4.01, 5.671, 2.005], [-2.005, 7.088, 2.005], [0.0, 0.0, 2.005], [-6.015, 7.088, 2.005], [0.0, 5.671, 2.005], [-2.005, 1.418, 2.005], [-2.005, 8.506, 4.01], [-4.01, 4.253, 4.01], [2.005, 2.835, 4.01], [-4.01, 9.924, 4.01], [-2.005, 2.835, 4.01], [0.0, 4.253, 4.01], [-4.01, 5.671, 6.015], [-2.005, 7.088, 6.015], [0.0, 0.0, 6.015], [-6.015, 7.088, 6.015], [0.0, 5.671, 6.015], [-2.005, 1.418, 6.015], [-0.016, 4.227, 8.004], [-3.986, 9.926, 8.025], [-4.021, 4.286, 8.052], [-2.034, 2.857, 7.948], [-1.996, 8.497, 8.036], [-6.0, 8.503, 8.046], [-3.948, 11.357, 10.013], [-0.074, 5.594, 10.023], [1.972, 6.947, 9.792], [-4.01, 5.731, 10.056], [-1.994, 7.121, 10.097], [-6.0, 7.165, 10.124], [-2.048, 2.673, 11.686], [-3.951, 10.058, 12.071], [-0.125, 4.164, 12.028], [-3.967, 4.256, 12.046], [-5.97, 8.638, 12.156], [-2.027, 8.582, 12.098], [1.749, 6.826, 13.588], [-0.168, 5.581, 14.119], [-4.363, 11.264, 14.173], [-4.133, 5.735, 14.139], [-1.953, 7.318, 14.223], [-5.674, 7.513, 14.351], [-2.282, 3.632, 14.498], [0.662, 1.467, 15.448], [-0.562, 2.638, 15.784], [-4.553, 8.353, 15.827], [-0.596, 4.429, 15.794], [-4.42, 9.963, 15.79], [-4.177, 4.398, 15.886], [-1.242, 8.561, 15.872], [-2.057, 1.873, 16.169], [-7.251, 5.476, 16.071], [-5.885, 4.492, 16.233], [-3.525, 2.79, 16.312], [-2.731, 6.464, 16.911], [1.408, 3.667, 16.844], [-7.332, 6.861, 17.317], [2.073, 6.246, 17.38], [-4.584, 10.76, 17.349], [-4.672, 7.895, 17.442], [-0.69, 7.899, 17.451], [-0.826, 2.099, 17.498], [-0.587, 4.972, 17.421], [-2.008, 8.923, 17.474], [-4.76, 5.01, 17.481], [-3.361, 4.093, 17.503], [-0.704, 6.487, 18.272], [-4.725, 6.418, 18.339], [-6.099, 7.379, 18.303], [0.775, 5.658, 18.27], [-2.042, 4.573, 18.337], [-3.293, 8.439, 18.381], [-4.632, 9.428, 18.392], [-0.74, 3.505, 18.374], [-0.548, 0.733, 18.428], [-4.692, 3.628, 18.511], [-3.357, 6.956, 19.227], [0.646, 4.157, 19.111], [1.943, 3.224, 19.079], [-2.055, 6.027, 19.239], [-2.777, 2.293, 19.149], [-6.607, 5.033, 19.245], [-4.724, 6.471, 20.156], [-0.692, 3.564, 20.105], [-3.346, 8.401, 20.169], [0.745, 5.622, 20.054], [-6.034, 7.648, 20.214], [-2.045, 4.586, 20.135], [-0.474, 0.676, 20.218], [-4.711, 3.658, 20.172], [-4.91, 9.251, 20.251], [-0.684, 6.512, 20.088], [1.971, 6.236, 20.98], [-2.06, 8.785, 21.119], [-0.869, 2.198, 20.999], [-4.698, 5.12, 21.083], [0.688, 1.51, 21.123], [-3.323, 4.089, 21.047], [3.109, 4.982, 21.154], [-0.632, 7.872, 20.99], [-4.641, 7.863, 21.181], [-0.578, 5.018, 20.992], [-7.443, 5.588, 21.661], [-3.458, 2.754, 22.205], [-2.128, 1.863, 22.052], [-6.147, 4.651, 21.798], [-2.668, 6.442, 21.617], [1.37, 3.628, 22.246], [-4.63, 10.718, 22.876], [-0.957, 7.804, 22.65], [-7.328, 6.925, 22.838], [-3.343, 4.344, 22.776], [1.974, 6.028, 22.819], [-2.058, 9.075, 22.947], [-0.606, 5.049, 22.701], [-4.596, 7.825, 22.915], [-0.687, 2.278, 22.849], [-4.934, 4.988, 22.929], [-2.019, 4.862, 23.646], [-6.08, 7.457, 23.748], [-0.978, 6.426, 23.576], [-4.696, 9.347, 23.804], [0.65, 5.683, 23.715], [-3.288, 8.423, 23.868], [-0.67, 3.685, 23.719], [-4.803, 6.351, 23.855], [-0.64, 0.795, 23.804], [-4.478, 3.428, 23.65]]}}], "notes_on_the_results": {"notes": ["at electron barriers under 0.23 eV the Fermi level is inside r²SCAN's own conduction band, whose electrons may hold the barrier up", "the search could add or remove atoms at the chemical potentials given, as if from a reservoir, and the interface energy includes what that gained; had the two crystals been their only source, with pure elements left over, the same cells would give 2.00 J/m², or less if those elements reacted in turn", "the calculated gap is 0.2 to 0.4 eV narrower than the measured one"]}, "run_times": ["structure search with the learned potential PET-MAD (198 atoms): 833 s on 16 vCPUs (Intel Xeon).", "r²SCAN relaxation in our DFT code (198 atoms): 726 s on 16 vCPUs (Intel Xeon).", "r²SCAN single point in our DFT code (198 atoms): 2,029 s on 16 vCPUs (Intel Xeon)."]}